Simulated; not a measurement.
{"formula": "AlCr3O6", "space_group": "P-3m1", "property": "Bader charges", "method": {"name": "r²SCAN+U (U = 1 eV on Cr), with Bader's analysis of the density", "program": "our DFT code", "known_error": "In our tests on over 100 crystals, our DFT code's and VASP's mean charges of an element differed by 0.01 e in the median, and by about 0.3 e at most, in perchlorates, where our DFT code's match a calculation with all the electrons."}, "notes": ["Sites are numbered by element in the order of the structure's list, and are given only where an element's atoms differ by 0.05 e or more.", "A Bader charge is not an oxidation state: in a salt it's usually smaller, and in an alloy it also counts how the atoms share the space.", "Our own script averages the atoms' charges, and gives any maximum of the density on a bond between two like atoms of a non-metal or metalloid to those atoms.", "The remaining notes are on the crystal's structure and ground state.", "In our tests on oxides, the gap in r²SCAN with a U missed measured ones by 0.5 eV on average, and was about as often too wide as too narrow.", "r²SCAN+U can choose the wrong magnetic order, or give one to a crystal that really has none."], "caution": "The crystal's structure or ground state is in some doubt; see the notes after the results.", "structure": {"cell": {"a": 5.805, "c": 14.157}, "sites": [["Al", "2c", 0, 0, 0.3726], ["Al", "2d", "1/3", "2/3", 0.046], ["Cr", "1a", 0, 0, 0], ["Cr", "2d", "1/3", "2/3", 0.6702], ["Cr", "3f", 0.5, 0, 0.5], ["Cr", "6i", 0.1701, 0.8299, 0.8324], ["O", "2c", 0, 0, 0.2441], ["O", "2d", "1/3", "2/3", 0.4355], ["O", "2d", "1/3", "2/3", 0.9184], ["O", "6i", 0.162, 0.838, 0.0817], ["O", "6i", 0.1686, 0.8314, 0.5839], ["O", "6i", 0.4816, 0.5184, 0.7581]], "relaxed_in": "r²SCAN+U (U = 1 eV on Cr)", "starting_structure": "a calculated one from the Materials Project"}, "values": {"mean_charges_e": {"Al": 2.57, "Cr": 1.83, "O": -1.35}, "charges_of_unlike_sites_e": {"O1": -1.42, "O2": -1.19, "O3": -1.45, "O4": -1.46, "O5": -1.44, "O6": -1.13}, "mean_basin_volumes_Å3": {"Al": 3.8, "Cr": 7.6, "O": 12.8}}, "ground_state": {"method": "r²SCAN+U", "program": "our DFT code", "energy_above_hull_meV_per_atom": 80, "magnetic_order": "ferrimagnetic", "kind_of_order_is_decided_in_this_method": false}, "notes_on_the_results": {"notes": ["The remaining notes are on the crystal's structure and ground state.", "The magnetic order is undecided, since the lowest states are too close to rank with confidence. Its opposed Cr moments are equal, as in an antiferromagnet, and it counts as ferrimagnetic only because no symmetry relates their sites.", "In rougher runs, whose k-points may differ, another magnetic order lies only 1.2 meV per Cr above the one that is given, and has a gap in r²SCAN+U that is about 0.4 eV wider.", "In its magnetic order, a distortion shifts atoms by up to 0.02 Å, which is averaged out in the structure that is given."]}, "run_times": {"this_property": ["Our DFT code, r²SCAN+U single point with Bader charges (40 atoms, 192 k-points, spin-polarised): 3.6 min on 16 vCPUs (AMD EPYC)."]}}